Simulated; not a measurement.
{"formula": "Ca2NbVO6", "space_group": "P2_1/c", "property": "dielectric response", "method": {"name": "r²SCAN+U (U = 1 eV on V) finite displacements for the vibrations and the Born charges, by forces and Berry phases, and HSE06 perturbation theory for the electronic permittivity, at 0 K, in its magnetic order and averaged over that order's domains", "program": "dft", "known_error": "In our tests of this method on magnetic insulators in which HSE06 gave a value, most of them with a U, the electronic permittivity was typically 5% from the measured one (12 crystals, whose mean errors reached 10%), and the static one typically 7% (15, many measured at room temperature, whose mean errors reached 21%)."}, "notes": ["Perturbation theory here doesn't take r²SCAN with spin, so the electronic permittivity is HSE06's, on the same structure.", "The indices and the reflectance, at normal incidence, hold well below the gap and above the vibrations, and the polarisability is by Clausius and Mossotti's relation. A single permittivity is a mean over directions, and the single index and the reflectance follow from the mean electronic permittivity. The principal indices are listed lowest first, and the birefringence is their spread.", "Tensors have x along a and y in the plane of a and b, and a Born tensor is that of the atom at its site's listed position, with a row for each direction of the field. An element's sites are numbered in the structure's order.", "The listed frequencies are harmonic, at Γ and transverse, with each degenerate set given once. Stability away from Γ wasn't calculated.", "The remaining notes are on the crystal's structure and ground state.", "In our tests on oxides, the gap in r²SCAN with a U missed measured ones by 0.5 eV on average, and was about as often too wide as too narrow.", "r²SCAN+U can choose the wrong magnetic order, or give one to a crystal that really has none."], "caution": "Some of these results are doubtful; see the notes after them.", "values": {"static_permittivity": 26.7, "electronic_permittivity": 4.79, "ionic_permittivity": 21.9, "refractive_index": 2.19, "principal_refractive_indices": [2.169, 2.196, 2.201], "birefringence": 0.032, "reflectance_below_the_gap": 0.139, "electronic_polarisability_Å3_per_formula_unit": 15.5, "static_permittivity_tensor": [[24.3, 0, 0], [0, 25.2, 0], [0, 0, 30.5]], "electronic_permittivity_tensor": [[4.71, 0, 0.03], [0, 4.84, 0], [0.03, 0, 4.81]], "born_charges_e": [{"site": "Ca", "mean": 2.47, "tensor": [[2.48, -0.04, 0.06], [-0.27, 2.49, 0], [-0.04, -0.04, 2.43]]}, {"site": "Nb", "mean": 7.37, "tensor": [[7.23, -0.49, 0.8], [0.56, 7.41, -0.02], [-0.71, 0.07, 7.47]]}, {"site": "V", "mean": 4.05, "tensor": [[3.53, -0.91, -0.18], [-0.6, 4.1, 0.3], [0.38, -0.18, 4.53]]}, {"site": "O1", "mean": -2.78, "tensor": [[-1.86, 0.07, 0.17], [-0.06, -1.68, -0.13], [0.42, -0.04, -4.8]]}, {"site": "O2", "mean": -2.62, "tensor": [[-2.67, 1.42, -0.37], [1.14, -3.44, 0.44], [-0.08, 0.25, -1.74]]}, {"site": "O3", "mean": -2.78, "tensor": [[-3.33, -1.44, -0.17], [-1.6, -3.12, -0.06], [-0.14, 0.04, -1.89]]}], "infrared_active_frequencies_cm-1": [112, 130, 146, 165, 169, 184, 185, 209, 222, 244, 264, 273, 276, 279, 290, 306, 318, 330, 338, 340, 363, 370, 375, 385, 441, 446, 494, 519, 523, 528, 544, 561, 563], "permittivity_that_each_adds": [0.18, 0.35, 0.22, 1.41, 0.02, 1.69, 0.09, 1.09, 1.66, 0.7, 4.54, 0.34, 2.51, 0.79, 0.34, 0.21, 0.13, 0.78, 0.1, 0.8, 0.54, 0.23, 0.21, 0.89, 0.05, 0.01, 0.02, 0.1, 0.24, 0.0, 0.71, 0.47, 0.46], "other_optical_frequencies_cm-1": [154, 172, 179, 191, 196, 207, 220, 239, 252, 285, 322, 335, 354, 375, 441, 442, 451, 475, 558, 583, 598, 721, 767, 785], "highest_polar_longitudinal_frequency_cm-1": 784}, "structure": {"cell": {"a": 5.44, "b": 5.563, "c": 9.417, "beta": 125.25}, "sites": [["Ca", "4e", 0.2631, 0.048, 0.751], ["Nb", "2a", 0, 0, 0], ["V", "2d", 0.5, 0, 0.5], ["O", "4e", 0.1634, 0.0255, 0.2507], ["O", "4e", 0.2477, 0.7129, 0.0479], ["O", "4e", 0.3393, 0.2073, 0.0446]], "relaxed_in": "r²SCAN+U (U = 1 eV on V)", "starting_structure": "a calculated one from the Alexandria database"}, "ground_state": {"method": "r²SCAN+U", "program": "dft", "energy_above_hull_meV_per_atom": 0, "magnetic_order": "antiferromagnetic"}, "notes_on_the_results": {"notes": ["Of the 21.9 that the ions add to the mean permittivity, 4.54 comes from the vibration at 264 cm⁻¹ (kinetic energy 50% O, 29% Nb and 20% V) and 2.51 from that at 276 cm⁻¹ (46% O, 33% Nb and 12% V). The lowest vibration that adds 0.1 or more is at 112 cm⁻¹ (45% Nb, 25% Ca and 21% O), and adds 0.18. The polar vibrations' mean frequency, weighted by what each adds and taken over inverse squares, is 241 cm⁻¹.", "The lowest optical vibration's kinetic energy is 45% Nb, 25% Ca and 21% O, and the highest one's 100% O.", "Where the gap without exact exchange is narrow or closed, as it is here, HSE06's electronic permittivity can be far off.", "The structure's symmetry forbids piezoelectricity.", "For comparison, the crystal was relaxed again and calculated wholly in PBEsol, with a U of 2.4 eV on V. Its volume there is 1.3% smaller. Its gap on the k-mesh is then 0.99 eV. That gives a mean electronic permittivity of 6.32 and a static one of 27.1, with the lowest vibration at 109 cm⁻¹. That relaxation, and any run in PBEsol with phonons or Berry phases, count in this record's times, but not in its values."]}, "run_times": {"this_property": ["r²SCAN+U finite-difference Γ-point phonons with their ground state (40 atoms, 48 k-points, spin-polarised): 97 min on 16 vCPUs (Intel Xeon).", "r²SCAN+U single point with Berry-phase polarisation, 61 runs (40 atoms, 5×5×5 k-mesh, spin-polarised): 30 s to 11 min each on 16 vCPUs, summing to 5.5 h.", "HSE06 single point (40 atoms, 16 k-points, spin-polarised): 96 min on 16 vCPUs (AMD EPYC).", "HSE06 DFPT permittivity and Born charges with their ground state (40 atoms, 16 k-points, further k-points of its own for the field's response, spin-polarised): 37 min on 32 vCPUs (Intel Xeon).", "PBEsol+U single point, 4 runs (40 atoms, spin-polarised): from 29 s (24 k-points) to 2.5 min (128 k-points) on 16 vCPUs (Intel Xeon), summing to 5.0 min.", "PBEsol+U search for the lowest filling of the orbitals (40 atoms, 8 k-points, spin-polarised, light settings): 6.3 min on 4 vCPUs (Intel Xeon).", "PBEsol+U relaxation, 2 runs (40 atoms, spin-polarised): 49 s (48 k-points, 2 steps) and 70 s (24 k-points, 6 steps) on 16 vCPUs (Intel Xeon).", "PBEsol+U single point with band energies, 2 runs (40 atoms, 90 k-points, spin-polarised): 85 s (bands at 29 k-points) and 4.7 min (bands at 175 k-points) on 16 vCPUs (Intel Xeon).", "PBEsol+U DFPT Γ-point phonons, permittivity and Born charges with their ground state (40 atoms, 48 k-points, 4×4×4 k-mesh for the field's response in a reduced basis, spin-polarised): 2.5 h on 32 vCPUs (AMD EPYC).", "Together these used 243 vCPU-hours."]}}